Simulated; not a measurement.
{"formula": "Nb2AlC", "space_group": "P6_3/mmc", "property": "sound speeds, the Debye temperature, and rough estimates of the thermal conductivity", "method": {"name": "Christoffel's equation for sound, starting from the crystal as relaxed in optB88-vdW", "program": "VASP 6.6.1", "run_in": "optB88-vdW", "by_quantity": ["Debye temperature, longitudinal speed of sound, transverse speed of sound: optB88-vdW, from the elastic constants"], "in_general": "The elastic constants, from strained cells in the ground state's own method, give the speeds and the Debye temperature. Cahill's model gives the conductivity of a glass, and Slack's formula a rough one for the crystal, with no scattering calculated and the anharmonicity guessed from Poisson's ratio. In our test on 51 measured crystals, with r²SCAN's elastic constants, Slack's was typically off by a factor of 2.6, either way. The ground state's own program gives the stresses. Our own scripts fit the elastic constants to them, and apply the published formulas."}, "structure": {"cell": {"a": 3.123, "c": 13.899}, "sites": [["Nb", "4f", "1/3", "2/3", 0.5897], ["Al", "2c", "1/3", "2/3", 0.25], ["C", "2a", 0, 0, 0]], "relaxed_in": "optB88-vdW", "starting_structure": "a calculated one from the Materials Project"}, "values": {"longitudinal_sound_speed_of_a_polycrystal_in_km/s": 7.15, "shear_sound_speed_of_a_polycrystal_in_km/s": 4.21, "Debye_mean_of_the_sound_speeds_in_km/s": 4.65, "highest_sound_speed_in_any_direction_in_km/s": 7.39, "lowest_sound_speed_in_any_direction_in_km/s": 3.74, "acoustic_impedance_of_a_polycrystal_in_MRayl": 45.4, "Debye_temperature_from_the_elastic_constants_in_K": 565, "least_lattice_thermal_conductivity_at_300_K_by_Cahill's_model_in_W/(m_K)": 1.18, "lattice_thermal_conductivity_at_300_K_by_Slack's_formula_in_W/(m_K)": null}, "notes_on_the_results": {"notes": ["Sound, from the elastic constants by VASP's optB88-vdW: in a polycrystal 7.15 km/s lengthwise and 4.21 in shear, from a bulk modulus of 175 GPa, a shear modulus of 112 GPa and a density of 6.36 g/cm³. Its acoustic impedance is 45.4 MRayl.", "The three waves' speeds in km/s are 6.96, 4.64 and 4.11 along a; 6.74, 4.64 and 4.64 along c. Over all directions they range from 3.74 to 7.39.", "Debye temperature: 565 K, from a mean speed of 4.65 km/s, which is over the single crystal's directions and weights the slowest waves most.", "Cahill's model gives 1.18 W/(m K) at 300 K for the conductivity that its lattice would have as a glass, which is roughly the least that it could have.", "In optB88-vdW it is a metal, whose electrons carry and scatter heat, so Slack's estimate is left out."]}, "run_times": {"this_calculation": ["The learned potential PET-OMat, finite-difference Hessian to precondition DFT's relaxation, 4 runs (8 atoms): 8 to 9 s each on 4 vCPUs (AMD EPYC), summing to 35 s.", "VASP, optB88-vdW relaxation in a fixed cell for the elastic constants, 4 runs (8 atoms, 2,420 k-points): from 5.0 min to 20 min (both of those: 3 steps) on 16 vCPUs, summing to 47 min.", "Together these used 13 vCPU-hours."]}}